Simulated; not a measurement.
{"formula": "Sc6MgCo2", "space_group": "Immm", "property": "orbital make-up of the electronic states", "method": {"name": "r²SCAN, with Löwdin's projections of the states", "program": "our DFT code", "known_error": "In our tests on 61 crystals, our DFT code and VASP agreed within 0.05 eV on a centre and 1 point on a share nine times in ten, but another choice of orbitals often changes a share by 10 to 60% of itself, and typically moves a centre by 0.1 eV, or by 0.3 for an early metal's d and 0.7 for a metal's p."}, "notes": ["Our DFT code projects the states on free atoms' orbitals, made orthogonal by Löwdin's method, and our own script averages over energy, so counts and shares are approximate.", "A shell's centre is the mean energy of the middle 80% of its filled states, over all its element's atoms, and its marks are the means around their 10% and 90% points. Its count includes its share of the bonds, so a formally empty shell has one too.", "Energies are from the Fermi level, and states are counted down to −12 eV, or −17 for Sc 3d. A shell may have gaps between its marks, so its centre is a mean and needn't be a level. Weight in a distant band can pull a mark far out, and the centre too.", "Densities of states are of both spins, and are converged to about 5%, except beside narrow peaks and in dips. Those at the Fermi level are averaged over about 0.1 eV, so beside a steep edge they take in its tail.", "The rest of the states lies in shells that aren't named, such as most elements' outer s, or in no orbital, as between the atoms. Most metals' empty p shells aren't projected on, so their neighbours' counts and shares take in part of that weight.", "The d shell of Sc is wide enough to take in part of the neighbours' states, so its weight in the filled states and at the Fermi level can be too high.", "The remaining notes are on the crystal's structure and ground state.", "r²SCAN puts the magnetic metals Cr, Fe and Co too low in energy beside many of their compounds, so one that has been made can seem unstable, most of all where that element is among its competing phases."], "caution": "The crystal's structure or ground state is in some doubt; see the notes after the results.", "structure": {"cell": {"a": 8.718, "b": 9.149, "c": 9.239}, "sites": [["Sc", "8l", 0, 0.2144, 0.2354], ["Sc", "8m", 0.3095, 0, 0.3212], ["Sc", "8n", 0.2857, 0.1871, 0], ["Mg", "2a", 0, 0, 0], ["Mg", "2c", 0.5, 0.5, 0], ["Co", "4g", 0, 0.3404, 0], ["Co", "4j", 0.5, 0, 0.1183]], "relaxed_in": "r²SCAN", "starting_structure": "a calculated one from the Alexandria database"}, "values": {"filled_shells": {"Sc 3d": {"electrons_per_atom": 1.9, "centre_eV": -1.25, "lower_mark_eV": -2.7, "upper_mark_eV": -0.1}, "Co 3d": {"electrons_per_atom": 8.0, "centre_eV": -1.71, "lower_mark_eV": -2.7, "upper_mark_eV": -0.8}}, "states_at_the_fermi_level_per_eV_per_atom": 1.14, "mean_states_per_eV_per_atom_in_ranges_from_the_fermi_level": {"−1.5 to 0 eV": 1.1, "−0.3 to 0 eV": 1.2, "0 to 0.3 eV": 0.97, "0 to 1.5 eV": 1.21}, "shares_at_the_fermi_level_percent": {"Sc 3d": 70, "Co 3d": 10, "the rest": 20}, "states_at_the_fermi_level_per_eV_per_atom_of_its_element": {"Sc 3d": 1.19, "Co 3d": 0.52}}, "ground_state": {"method": "r²SCAN", "program": "our DFT code", "energy_above_hull_meV_per_atom": 76, "magnetic_order": "antiferromagnetic", "kind_of_order_is_decided_in_this_method": false}, "notes_on_the_results": {"notes": ["Within 1.5 eV of the Fermi level the density of states, per eV and atom and averaged over about 0.1 eV, is highest (2.07) at +1.20 eV. Within 1.5 eV of the Fermi level it is lowest (0.68) at +0.50 eV.", "The remaining notes are on the crystal's structure and ground state.", "The magnetic order is undecided, since the lowest states are too close to rank with confidence. DFT often gives a metal weak moments that the real one lacks, so this one's may not be real."]}, "run_times": {"this_property": ["Our DFT code, r²SCAN single point with density of states (36 atoms, 4×4×4 k-mesh, 392-point k-mesh for the density of states, spin-polarised): 12 min on 32 vCPUs (AMD EPYC)."]}}